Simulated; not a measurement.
{"formula": "TaPd4Au3", "space_group": "C2/m", "property": "optical response and colour of a metal", "method": {"name": "r²SCAN", "program": "dft", "known_error": "In our tests on 21 metals, its reflectance near 633 nm missed the measured one by 4 percentage points in the median, but by 19 to 28 in copper, TiN and AuAl₂, and in an earlier test by 38 in VN."}, "notes": ["The spectrum is that of independent particles, without local fields or spin–orbit coupling. The free electrons' damping isn't calculated, but taken as 0.1 eV. The transitions between bands are smeared by 0.1 eV, and their lifetimes, which would smooth peaks and dips, are left out.", "A reflectance is a flat surface's at normal incidence, and the colour is that of its mirror reflection in daylight. They and ε are means over polarisations. The film is free-standing and has that mean ε, and the sunlight is AM1.5G. The sphere is far smaller than the wavelength, and a value for a range is a mean over photon energy.", "r²SCAN puts the filled d bands of Au too high, so any transitions from them begin too low, in a true metal by some tenths of an eV.", "The lowest plasmon is taken as the first energy at which ε₁ rises through zero with an ε₂ under 2, or under 5 if that zero is sharp. The strongest peak of energy loss can lie far higher. Over 8 eV ε₁ often grazes zero, so the plasmon can be many eV wide, and another zero could have counted. Its energy hasn't been tested against measurement."], "values": {"unscreened_plasma_energy_of_free_electrons_eV": 3.72, "least_unscreened_plasma_energy_over_polarisations_eV": 3.15, "polarisation_of_plasmon_and_onset": "in the direction in which the crystal conducts best", "lowest_plasmon_eV": 21.28, "interband_onset_eV": null, "reflectance_percent": {"450 nm": 63, "550 nm": 57, "633 nm": 56, "650 nm": 57}, "permittivity_at_633_nm": {"ε1": 5.3, "ε2": 28}, "interband_ε2": {"0.5 eV": 64, "0.75 eV": 47, "1 eV": 37, "1.25 eV": 30, "1.5 eV": 28, "2 eV": 28, "3 eV": 17, "5 eV": 7.0}, "colour_CIELAB": {"L*": 81, "a*": 0, "b*": -4, "C*": 4}, "sunlight_absorbed_by_an_opaque_piece_percent": 40, "daylight_through_a_10_nm_film_percent": 14, "width_of_hyperbolic_range_eV": 0.0, "absorption_of_a_small_sphere_in_water_um2_per_um3": {"400 to 700 nm": 10, "700 to 1350 nm": 4.3}, "mean_interband_ε2_from_800_to_2500_nm": 40}, "structure": {"cell": {"a": 8.878, "b": 4.015, "c": 8.088, "beta": 117.51}, "sites": [["Ta", "2a", 0, 0, 0], ["Pd", "4i", 0.2437, 0, 0.3657], ["Pd", "4i", 0.2527, 0, 0.879], ["Au", "2c", 0, 0, 0.5], ["Au", "4i", 0.4986, 0, 0.7545]], "relaxed_in": "r²SCAN", "starting_structure": "a calculated one from the Alexandria database"}, "ground_state": {"method": "r²SCAN", "program": "dft", "energy_above_hull_meV_per_atom": 9, "magnetic_order": "none"}, "notes_on_the_results": {"notes": ["The free electrons' plasma energy is 3.72 eV (4.3 perpendicular to the bc plane, 3.6 along b and 3.2 along c). The plasmon is given for light polarised in the direction in which the crystal conducts best. That polarisation's ε₁ first rises through zero at 1.12 eV, but with an ε₂ of 28 that is too damped to count as a plasmon. The lowest zero that is sharp, or has little loss, is the plasmon at 21.28 eV.", "For light polarised in the direction in which the crystal conducts best, the ε₂ of the transitions between bands is already over 1 at 0.3 eV, the lowest energy that is looked at, so no onset is given. A clear window, in which it stays under 1 just above the plasmon, is looked for only where the plasmon lies under 5 eV.", "The absorption of a small sphere of it in water has no strong, clear peak between 0.5 and 5 eV, but rises to 76 μm² per μm³ by 5 eV. The sphere's plasmon needs ε₁ near −3.5 and a small ε₂.", "From 0.50 eV to 1.12 eV, ε₁ is negative for one polarisation and positive for another, and that is the widest of several such stretches. But to count as hyperbolic it has to be larger in size than ε₂ in both, and no such range is 0.05 eV wide. Within that stretch it comes nearest at 0.72 eV, where ε is −27 + 53i nearly perpendicular to the bc plane and 20 + 53i along b."]}, "run_times": {"this_property": ["r²SCAN single point with independent-particle optics (8 atoms, 480 k-points, 240-point k-mesh for the optics, 136 bands, k·p interpolation between the k-points): 3.1 min on 4 vCPUs (AMD EPYC)."]}}